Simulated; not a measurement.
{"material": "amorphous Ga₀.₅Mg₀.₅O₀.₉₁N₀.₂₃ on 4H-SiC", "family": "amorphous insulators on GaN and silicon carbide", "design": {"channel": "4H-SiC", "host": "Ga", "guest": "Mg", "share": 0.5, "nitrogen": 0.2}, "what": "one cell of amorphous Ga₀.₅Mg₀.₅O₀.₉₁N₀.₂₃", "formula": "Ga30Mg30N14O54", "method": "Quenched from the melt with the learned potential PET-MAD, which also gave the vibrations, and relaxed with its cell in r²SCAN (our DFT code). The gap with vibrations is from one snapshot, so its difference from the gap at rest is noisy. A gap is at Γ. It passes over one filled level for every 20 anions, and up to as many empty ones that are spread over fewer than ten atoms. The optical permittivity is from r²SCAN in VASP.", "check_against_measurements": {"summary": "Barriers for holes were compared with 18 photoemission values from three groups, mostly of simple oxides on GaN. A change of insulator within one group's values was 0.63 eV off, against 1.03 eV for predicting no change, but among the metal oxides alone it was hardly better than predicting no change. Barriers for electrons failed the same check (1.6 eV off, no better than no change), and oxynitrides, the interface's own dipole and the other properties are unchecked.", "properties": {"barrier for holes": {"bar": "missed, with an error in a change of 0.63 eV, where 0.5 was allowed and predicting no change gives 1.03", "least_change_taken_as_resolved": "0.65 eV"}}, "failed": {"barrier for electrons": "an error in a change of 1.63 eV, against a bar of 0.50 and 1.60 for predicting no change"}}, "known_limit": "Against 12 measured cases on GaN and SiC, ten of this method's conduction edges were within about 0.8 eV, as often high as low. MgO's was about 3 eV too low, and that of an oxide of Al and Ti 1.5 eV too high. So a change in the barrier for electrons between insulators was no better than predicting none.", "caveats": ["By our own rule, a cell is partly crystallised if its cations' strongest Bragg peak is over half a perfect crystal's. Glassy ones have 0.15 to 0.4 of it, and some lie between.", "The hybrid's gaps of these glasses can miss those of real films by about 2 eV either way. Silica's is 9.9 eV against a measured 8.9 (Afanas'ev and Stesmans, 2000), and MgO's barriers on GaN are 2.3 eV for holes and 0.1 for electrons, against a measured 1.2 and 2.8 (Supardan and colleagues, 2019)."], "quench_ps": 13.8, "partly_crystallised": false, "density_g_cm3": 4.102, "optical_permittivity_zz": 3.629, "gap_ev": {"r2scan": 2.094, "hse06": 2.966, "dielectric_dependent_pbe0": 3.904, "dielectric_dependent_pbe0_with_vibrations": 3.679}, "cations": {"Ga": {"anions_around": 3.967, "median_bond_angstrom": 1.889}, "Mg": {"anions_around": 4.667, "median_bond_angstrom": 2.052}}, "largest_force_left_ev_angstrom": 0.045, "structure_from_learned_potential": {"lattice_angstrom": [[11.649, 0.0, 0.0], [0.0, 11.649, 0.0], [0.0, 0.0, 11.649]], "sites_fractional": [["Mg", 0.8243, 0.8195, 0.7396], ["O", 0.5427, 0.5381, 0.7245], ["N", 0.4648, 0.4713, 0.084], ["Mg", 0.1451, 0.7657, 0.6266], ["O", 0.5194, 0.1727, 0.0387], ["Ga", 0.185, 0.0637, 0.1883], ["Mg", 0.6549, 0.6256, 0.3139], ["Mg", 0.7559, 0.9567, 0.4453], ["N", 0.9416, 0.9719, 0.4464], ["O", 0.3544, 0.4207, 0.7003], ["O", 0.991, 0.834, 0.6825], ["N", 0.1093, 0.9495, 0.2677], ["O", 0.2979, 0.9442, 0.0347], ["O", 0.5794, 0.7817, 0.7423], ["O", 0.781, 0.6577, 0.7767], ["O", 0.2038, 0.4504, 0.1123], ["O", 0.5739, 0.3328, 0.874], ["Ga", 0.9388, 0.8327, 0.5303], ["Mg", 0.2413, 0.3044, 0.3765], ["Mg", 0.7486, 0.3313, 0.8294], ["Mg", 0.0444, 0.7739, 0.293], ["Ga", 0.8819, 0.9162, 0.9645], ["O", 0.9781, 0.1306, 0.6563], ["Mg", 0.3708, 0.5813, 0.7371], ["Ga", 0.43, 0.0256, 0.0603], ["Ga", 0.6252, 0.6397, 0.8098], ["Mg", 0.1339, 0.2077, 0.668], ["Mg", 0.3286, 0.6604, 0.4675], ["Ga", 0.1967, 0.1882, 0.9266], ["O", 0.6332, 0.8296, 0.3696], ["Mg", 0.8405, 0.1004, 0.7956], ["Ga", 0.4653, 0.3349, 0.9873], ["Ga", 0.9113, 0.5229, 0.2356], ["Ga", 0.0615, 0.421, 0.0233], ["N", 0.3125, 0.296, 0.9576], ["N", 0.7084, 0.3408, 0.1565], ["Mg", 0.0664, 0.9876, 0.7108], ["N", 0.9568, 0.3867, 0.1506], ["Ga", 0.2636, 0.3929, 0.8343], ["O", 0.4161, 0.946, 0.6506], ["O", 0.8936, 0.0156, 0.0861], ["O", 0.9827, 0.0079, 0.8683], ["Mg", 0.656, 0.489, 0.0608], ["O", 0.7063, 0.1897, 0.7443], ["Ga", 0.8295, 0.3315, 0.0527], ["Mg", 0.0869, 0.6956, 0.9762], ["N", 0.2373, 0.2605, 0.5366], ["Mg", 0.401, 0.2122, 0.5634], ["Ga", 0.367, 0.0541, 0.7702], ["Ga", 0.4467, 0.0806, 0.2965], ["O", 0.5443, 0.5062, 0.3695], ["N", 0.0241, 0.5409, 0.9214], ["O", 0.0676, 0.2786, 0.9556], ["Mg", 0.92, 0.9791, 0.2483], ["Mg", 0.1527, 0.9651, 0.9309], ["Ga", 0.4457, 0.7899, 0.6552], ["O", 0.4007, 0.0814, 0.4452], ["Ga", 0.659, 0.9237, 0.2264], ["Ga", 0.6081, 0.2281, 0.1525], ["O", 0.8834, 0.8124, 0.2636], ["O", 0.9848, 0.5638, 0.6449], ["O", 0.2124, 0.5523, 0.5363], ["O", 0.0475, 0.7327, 0.465], ["Mg", 0.8201, 0.5641, 0.6497], ["Ga", 0.1728, 0.5312, 0.2502], ["O", 0.4687, 0.7871, 0.9578], ["O", 0.6443, 0.6339, 0.9677], ["O", 0.1142, 0.4206, 0.3513], ["Mg", 0.5717, 0.16, 0.8424], ["Ga", 0.0415, 0.4919, 0.7722], ["Ga", 0.8311, 0.7491, 0.1322], ["Mg", 0.8545, 0.6049, 0.9243], ["O", 0.5282, 0.3334, 0.5556], ["O", 0.4928, 0.6851, 0.5382], ["O", 0.3064, 0.7191, 0.6655], ["Mg", 0.5564, 0.52, 0.5447], ["Mg", 0.6502, 0.7469, 0.524], ["O", 0.1577, 0.2214, 0.2453], ["O", 0.3035, 0.5908, 0.3095], ["Ga", 0.5592, 0.7233, 0.0711], ["O", 0.9291, 0.2119, 0.3704], ["Mg", 0.7544, 0.1897, 0.3444], ["O", 0.7855, 0.4502, 0.9483], ["O", 0.7818, 0.8344, 0.571], ["Mg", 0.6904, 0.2523, 0.5851], ["Mg", 0.0482, 0.5556, 0.4835], ["O", 0.8364, 0.2198, 0.9369], ["O", 0.7776, 0.4018, 0.6339], ["Mg", 0.5038, 0.3586, 0.7224], ["N", 0.1359, 0.3727, 0.7354], ["Ga", 0.4697, 0.8112, 0.2983], ["O", 0.5667, 0.1861, 0.2982], ["N", 0.4992, 0.9539, 0.2056], ["Ga", 0.3233, 0.5436, 0.0364], ["O", 0.7765, 0.5991, 0.1871], ["O", 0.0432, 0.6199, 0.2231], ["Ga", 0.1037, 0.9692, 0.4245], ["Mg", 0.2901, 0.2954, 0.1496], ["O", 0.7564, 0.1163, 0.5069], ["N", 0.9146, 0.7596, 0.9954], ["O", 0.6868, 0.8276, 0.1025], ["O", 0.7554, 0.0283, 0.2859], ["N", 0.209, 0.0836, 0.7983], ["O", 0.379, 0.3541, 0.2891], ["O", 0.3604, 0.8286, 0.4116], ["O", 0.7604, 0.9364, 0.8503], ["Ga", 0.2276, 0.4075, 0.5974], ["Ga", 0.3103, 0.7963, 0.9808], ["O", 0.3406, 0.1211, 0.1784], ["Ga", 0.0227, 0.3025, 0.2806], ["Ga", 0.917, 0.1204, 0.51], ["O", 0.2495, 0.6796, 0.07], ["Ga", 0.4374, 0.5182, 0.2495], ["O", 0.706, 0.3275, 0.4183], ["N", 0.1782, 0.9448, 0.5614], ["O", 0.7149, 0.59, 0.5041], ["Mg", 0.9728, 0.1356, 0.9973], ["O", 0.481, 0.0181, 0.8898], ["O", 0.4491, 0.1815, 0.7222], ["Mg", 0.5383, 0.3382, 0.3803], ["N", 0.5113, 0.6777, 0.2157], ["Mg", 0.5905, 0.8901, 0.8731], ["Ga", 0.3291, 0.9541, 0.5109], ["O", 0.3017, 0.5423, 0.8818], ["O", 0.9064, 0.5024, 0.3938], ["Ga", 0.7864, 0.4427, 0.473], ["O", 0.1321, 0.0901, 0.0419], ["O", 0.1798, 0.8074, 0.8877]]}, "structure_after_r2scan": {"lattice_angstrom": [[11.771, -0.077, -0.139], [-0.077, 11.7, 0.134], [-0.139, 0.134, 11.411]], "sites_fractional": [["Mg", 0.8293, 0.8192, 0.746], ["O", 0.5467, 0.5363, 0.7239], ["N", 0.4652, 0.4755, 0.0837], ["Mg", 0.1642, 0.7897, 0.6903], ["O", 0.5154, 0.1717, 0.0378], ["Ga", 0.1812, 0.0648, 0.1953], ["Mg", 0.6564, 0.6282, 0.3167], ["Mg", 0.7577, 0.9551, 0.4482], ["N", 0.9411, 0.97, 0.4502], ["O", 0.3554, 0.4207, 0.6992], ["O", 0.994, 0.8356, 0.6913], ["N", 0.1051, 0.9459, 0.2687], ["O", 0.2997, 0.9372, 0.0225], ["O", 0.5876, 0.7823, 0.7371], ["O", 0.7816, 0.6572, 0.7784], ["O", 0.2049, 0.4515, 0.1137], ["O", 0.5748, 0.3344, 0.8781], ["Ga", 0.9424, 0.8261, 0.5352], ["Mg", 0.2421, 0.3044, 0.3748], ["Mg", 0.7493, 0.3362, 0.8214], ["Mg", 0.0344, 0.7744, 0.2831], ["Ga", 0.8848, 0.9198, 0.9647], ["O", 0.9782, 0.1374, 0.6543], ["Mg", 0.3792, 0.5786, 0.7379], ["Ga", 0.4273, 0.0219, 0.0603], ["Ga", 0.6281, 0.6392, 0.8098], ["Mg", 0.1345, 0.2111, 0.6681], ["Mg", 0.3192, 0.6674, 0.4702], ["Ga", 0.1999, 0.1869, 0.9285], ["O", 0.6327, 0.8304, 0.3724], ["Mg", 0.8363, 0.1035, 0.7944], ["Ga", 0.4653, 0.3384, 0.9894], ["Ga", 0.912, 0.5213, 0.2342], ["Ga", 0.0634, 0.4203, 0.0238], ["N", 0.3137, 0.2971, 0.9598], ["N", 0.7145, 0.3306, 0.159], ["Mg", 0.0597, 0.9959, 0.7075], ["N", 0.9567, 0.3878, 0.1485], ["Ga", 0.263, 0.3933, 0.8328], ["O", 0.4171, 0.9452, 0.6551], ["O", 0.8943, 0.0196, 0.0851], ["O", 0.9835, 0.0117, 0.867], ["Mg", 0.6597, 0.4858, 0.0625], ["O", 0.7001, 0.19, 0.7468], ["Ga", 0.8307, 0.3298, 0.0506], ["Mg", 0.0865, 0.6951, 0.9762], ["N", 0.2381, 0.261, 0.5382], ["Mg", 0.3994, 0.213, 0.563], ["Ga", 0.367, 0.0531, 0.7732], ["Ga", 0.4465, 0.0793, 0.297], ["O", 0.5499, 0.5028, 0.3664], ["N", 0.0252, 0.5414, 0.9198], ["O", 0.0747, 0.2783, 0.9603], ["Mg", 0.9157, 0.9811, 0.2508], ["Mg", 0.1526, 0.9642, 0.9291], ["Ga", 0.4509, 0.7907, 0.6527], ["O", 0.3963, 0.0832, 0.4458], ["Ga", 0.6577, 0.9219, 0.2245], ["Ga", 0.6109, 0.2208, 0.1506], ["O", 0.8745, 0.8145, 0.2573], ["O", 0.9787, 0.5658, 0.6444], ["O", 0.2087, 0.5541, 0.5341], ["O", 0.0359, 0.7352, 0.4524], ["Mg", 0.8177, 0.5662, 0.6507], ["Ga", 0.1728, 0.5318, 0.2522], ["O", 0.466, 0.777, 0.9442], ["O", 0.6437, 0.6331, 0.9707], ["O", 0.1152, 0.4173, 0.3505], ["Mg", 0.5703, 0.1614, 0.8496], ["Ga", 0.0418, 0.4913, 0.7695], ["Ga", 0.822, 0.7487, 0.125], ["Mg", 0.8602, 0.602, 0.9247], ["O", 0.5278, 0.3321, 0.5546], ["O", 0.4915, 0.6846, 0.5354], ["O", 0.3148, 0.719, 0.6735], ["Mg", 0.5552, 0.5191, 0.5417], ["Mg", 0.6512, 0.745, 0.5306], ["O", 0.1565, 0.2206, 0.2445], ["O", 0.305, 0.5907, 0.3105], ["Ga", 0.5541, 0.7186, 0.0682], ["O", 0.9284, 0.2101, 0.3652], ["Mg", 0.7549, 0.1932, 0.3398], ["O", 0.7843, 0.4515, 0.9473], ["O", 0.7867, 0.8282, 0.5739], ["Mg", 0.6883, 0.2482, 0.5838], ["Mg", 0.0451, 0.5675, 0.4874], ["O", 0.8431, 0.2241, 0.9317], ["O", 0.7772, 0.4023, 0.6408], ["Mg", 0.5026, 0.3563, 0.7225], ["N", 0.1349, 0.3751, 0.7324], ["Ga", 0.469, 0.812, 0.3009], ["O", 0.5647, 0.1854, 0.2996], ["N", 0.4988, 0.9549, 0.206], ["Ga", 0.3215, 0.5439, 0.0354], ["O", 0.7754, 0.5963, 0.1854], ["O", 0.0434, 0.6189, 0.2185], ["Ga", 0.1007, 0.9565, 0.4297], ["Mg", 0.2897, 0.2946, 0.1485], ["O", 0.7585, 0.1144, 0.508], ["N", 0.9157, 0.7615, 0.9931], ["O", 0.6798, 0.8297, 0.0952], ["O", 0.7523, 0.0299, 0.283], ["N", 0.2104, 0.0848, 0.7984], ["O", 0.379, 0.3534, 0.2896], ["O", 0.3599, 0.8331, 0.4131], ["O", 0.7621, 0.9385, 0.8485], ["Ga", 0.2266, 0.4087, 0.5927], ["Ga", 0.3122, 0.7932, 0.9667], ["O", 0.3367, 0.1164, 0.1774], ["Ga", 0.0241, 0.3019, 0.2792], ["Ga", 0.9175, 0.1189, 0.5061], ["O", 0.2487, 0.6806, 0.0609], ["Ga", 0.437, 0.521, 0.2509], ["O", 0.7073, 0.3258, 0.4208], ["N", 0.1797, 0.9423, 0.5703], ["O", 0.7142, 0.5896, 0.5029], ["Mg", 0.9774, 0.1381, 0.996], ["O", 0.4844, 0.0134, 0.8934], ["O", 0.447, 0.1823, 0.7266], ["Mg", 0.5394, 0.3365, 0.3771], ["N", 0.509, 0.6808, 0.2179], ["Mg", 0.5952, 0.8895, 0.8722], ["Ga", 0.326, 0.9555, 0.5134], ["O", 0.2976, 0.5425, 0.8779], ["O", 0.907, 0.4997, 0.3957], ["Ga", 0.7863, 0.4426, 0.4752], ["O", 0.1346, 0.0847, 0.0418], ["O", 0.1772, 0.8074, 0.8692]]}, "run_times": ["r²SCAN and HSE06 on the channel's crystal in our DFT code (8 atoms): 8 s on 16 vCPUs (Intel Xeon).", "melt, quench and vibrations of the glass with PET-MAD, 6 runs (128 atoms): 1,529 to 3,275 s each on 4 vCPUs (AMD EPYC, Intel Xeon).", "r²SCAN relaxation of the glass in our DFT code, 6 runs (128 atoms): 129 to 700 s each on 16 vCPUs (AMD EPYC, Intel Xeon).", "levels of the glass in our DFT code, once with HSE06 and twice with dielectric-dependent PBE0, 6 runs (128 atoms): 369 to 1,504 s each on 16 vCPUs (AMD EPYC, Intel Xeon).", "melt and quench of the insulator on the channel with PET-MAD, 10 runs (303 atoms): 773 to 2,758 s each on 16 vCPUs (AMD EPYC, Intel Xeon).", "r²SCAN relaxation of the stack in our DFT code, 10 runs (399 atoms): 201 to 541 s each on 16 vCPUs (AMD EPYC, Intel Xeon)."]}